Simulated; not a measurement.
{"formula": "Ba12MgAg6", "space_group": "Im-3", "property": "magnetic ground state among collinear orders", "method": {"name": "r²SCAN", "program": "dft", "known_error": "On metals with no moment on V to Ni or in an f shell in our tests, it told rightly whether a magnet has a net moment or is an antiferromagnet in 4 of 7, gave moments to 7 of 18 that have no magnetic order, and made weak magnets' moments several times too large. Its competing phases and elements may have used any of our builds. Put on one zero, their energies agreed within 0.13 meV per atom in nine of ten, but about one magnetic run in fifty ended in another state."}, "notes": ["The moments are spins alone, and a site's is that within a sphere whose radius is about 0.4 of its atom's shortest bond.", "The polarisation is averaged over about 0.1 eV.", "r²SCAN can give a metal moments that are too large, or that the real one lacks, and can choose the wrong order."], "caution": "Some of these results are doubtful; see the notes after them.", "structure": {"cell": {"a": 11.927}, "sites": [["Ba", "24g", 0, 0.1812, 0.3049], ["Mg", "2a", 0, 0, 0], ["Ag", "12e", 0.1194, 0, 0.5]], "relaxed_in": "r²SCAN", "starting_structure": "a calculated one from the Alexandria database"}, "values": {"magnetic_order": "ferromagnetic", "kind_of_order_is_decided_in_this_method": true, "net_moment_μB_per_formula_unit": 2.14, "magnetisation_T": 0.029, "site_moments_μB": {"Mg": 0.37}, "spin_polarisation_at_fermi_level_percent": 3, "list_of_orders": [{"order": "parallel spins", "energy_meV_per_magnetic_atom": 0}, {"order": "parallel spins (0.4 μB on only half of the Mg)", "energy_meV_per_magnetic_atom": 2.6}, {"order": "spins opposed in all of the Mg–Mg pairs at 10.33 Å", "energy_meV_per_magnetic_atom": 10.1}, {"order": "no moments", "energy_meV_per_magnetic_atom": 265}]}, "ground_state": {"method": "r²SCAN", "program": "dft", "energy_above_hull_meV_per_atom": 9}, "notes_on_the_results": {"notes": ["By their coarse meshes of k-points, the list's energies can be several meV off.", "This is the lowest state found from four collinear starts. The list's distances and energies, per Mg, are from rougher runs with fewer k-points, on the structure relaxed from parallel spins. With the two compared states relaxed and with the full k-points, the best other state lies 4.1 meV per Mg higher. Most of the moment lies outside the spheres of the atoms that count as magnetic, so these energies aren't couplings between those atoms' spins."]}}